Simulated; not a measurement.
{"formula": "Mg2(AsO4)F", "space_group": "Cc", "property": "second-order optical susceptibility", "method": {"name": "r²SCAN perturbation theory to third order, for the electrons at low frequency with the ions held", "program": "The DFT code, with our own scripts for the figures over directions", "known_error": "In our tests on 17 crystals with gaps over 1.5 eV in r²SCAN, a main entry was typically 15% from the one measured with infrared light and at worst 3 times it, in NaNO₂, and small entries were far rougher."}, "notes": ["The response has local fields but no excitons, and keeps r²SCAN's own gap, which is about 4.8 eV on its k-mesh, though a mesh can miss the band edges.", "d is half of χ⁽²⁾, in Voigt's notation with x along a, y along b and z normal to both. Symmetry, and Kleinman's at low frequency, gives the entries that aren't listed, and all change sign in the inverted crystal.", "A powder's d is Kurtz and Perry's root mean square over orientations, which ignores phase matching. The largest d is a size, without its sign.", "Miller's ratio is the powder's d over the cube of the mean linear susceptibility.", "A direction in square brackets is a lattice vector's.", "The remaining notes are on the crystal's structure and ground state.", "The gap in r²SCAN is typically 20 to 30% too narrow, by our tests."], "values": {"powder_d_pm_per_V": 0.18, "largest_d_with_pump_and_harmonic_polarised_alike_pm_per_V": 0.33, "light_polarised_for_that_d": "along [2 0 −1]", "d_pm_per_V": {"d11": 0.28, "d12": 0.15, "d31": -0.11, "d33": 0.06, "d13": -0.02, "d32": 0.01}, "refractive_indices_for_light_polarised": {"at θ = 89° from z and φ = 180° from x": 1.618, "along b": 1.62, "at θ = 1° from z and φ = 0° from x": 1.646}, "miller_ratio_pm_per_V": 0.041}, "structure": {"cell": {"a": 12.986, "b": 6.497, "c": 9.868, "beta": 116.37}, "sites": [["Mg", "4a", 0, 0.1089, 0], ["Mg", "4a", 0.0879, 0.2513, 0.344], ["Mg", "4a", 0.2034, 0.2909, 0.8787], ["Mg", "4a", 0.3091, 0.1168, 0.2389], ["As", "4a", 0.3185, 0.3903, 0.6727], ["As", "4a", 0.4697, 0.1002, 0.058], ["O", "4a", 0.0142, 0.1993, 0.4907], ["O", "4a", 0.0681, 0.4585, 0.7333], ["O", "4a", 0.2144, 0.4453, 0.4985], ["O", "4a", 0.2738, 0.1883, 0.7412], ["O", "4a", 0.3411, 0.4188, 0.2981], ["O", "4a", 0.3425, 0.1556, 0.0604], ["O", "4a", 0.4403, 0.3374, 0.6604], ["O", "4a", 0.452, 0.0942, 0.4368], ["F", "4a", 0.1111, 0.0734, 0.9058], ["F", "4a", 0.1495, 0.1596, 0.1987]], "relaxed_in": "r²SCAN", "starting_structure": "a guess, made by putting other elements into another crystal's structure, and relaxing or resizing it with learned potentials"}, "ground_state": {"method": "r²SCAN", "program": "dft", "energy_above_hull_meV_per_atom": 0, "magnetic_order": "none"}, "run_times": {"this_property": ["r²SCAN DFPT Raman tensors and χ⁽²⁾ with their ground state (32 atoms, 18 k-points, further k-points of its own for the field's response): 2.5 min on 16 vCPUs (AMD EPYC)."]}}